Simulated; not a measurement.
{"formula": "RbLiIrCl6", "space_group": "P312", "property": "a calculation that gave no result", "of": {"calculation": "magnetocrystalline anisotropy", "settings": {"functional": "r2SCAN", "self-consistent": false}}, "method": {"name": "magnetocrystalline anisotropy, for the crystal as relaxed in r²SCAN+rVV10", "program": "dft"}, "notes": ["The remaining notes are on the crystal's structure and ground state.", "Without a U, the gap in r²SCAN+rVV10 of a compound with moments on an open d shell can be several times too narrow.", "The magnetic orders were compared without spin–orbit coupling, which is strong on Ir, and can change which is lowest.", "r²SCAN+rVV10 can choose the wrong magnetic order, or give one to a crystal that really has none."], "caution": "The crystal's structure or ground state is in some doubt; see the notes after the results.", "structure": {"cell": {"a": 6.262, "c": 7.297}, "sites": [["Rb", "1a", 0, 0, 0], ["Li", "1d", "1/3", "2/3", 0.5], ["Ir", "1f", "2/3", "1/3", 0.5], ["Cl", "6l", 0.3732, 0.022, 0.685]], "relaxed_in": "r²SCAN+rVV10", "starting_structure": "a calculated one from the Alexandria database"}, "ground_state": {"method": "r²SCAN+rVV10", "program": "dft", "energy_above_hull_meV_per_atom": 63, "magnetic_order": "ferromagnetic", "kind_of_order_is_decided_in_this_method": false}, "notes_on_the_results": {"notes": ["The anisotropy is not settled, since second variation couldn't be solved, and self-consistent runs alone aren't made for an order of so low a symmetry. The finest k-mesh has 63 points, with a smearing of 0.05 eV.", "The remaining notes are on the crystal's structure and ground state.", "The magnetic order is undecided, since the lowest states are too close to rank with confidence.", "A distortion to a lower symmetry strains the crystal by up to 1.1% and shifts atoms by up to 0.06 Å, which is averaged out in the structure that is given."]}, "run_times": {"this_calculation": ["r²SCAN single point with force-theorem magnetic anisotropy, stopped by an error (9 atoms, 63 k-points, spin-polarised): 48 s on 16 vCPUs (Intel Xeon).", "r²SCAN single point (9 atoms, 63 k-points, spin-polarised): 93 s on 4 vCPUs (Intel Xeon).", "pymatgen, Ewald sums of magnetic dipoles: 2 s on 4 vCPUs (AMD EPYC).", "Together these used 19 vCPU-minutes."]}}